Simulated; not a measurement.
{"formula": "CoTe2", "space_group": "P-3m1", "property": "Raman spectrum", "method": {"name": "harmonic modes at Γ, from force constants by displacements in r²SCAN+rVV10", "program": "The DFT code, with our own scripts for the modes and their symmetries", "known_error": "In our tests on 8 metals, half of 23 measured Raman lines were met within 2.1%, but three were 13 to 15% off."}, "notes": ["The lines' areas aren't calculated.", "The k-points can move a metal's low modes far: in our tests a denser mesh raised one by half in one metal, and made a large imaginary one real in another.", "The values leave out spin–orbit coupling.", "The remaining notes are on the crystal's structure and ground state.", "A real form can lie above another if it is made at high pressure or temperature. DFT can also misrank two forms, as r²SCAN puts rutile above anatase, and hcp Co above bcc."], "caution": "Some of these results are doubtful; see the notes after them.", "structure": {"cell": {"a": 3.748, "c": 5.542}, "sites": [["Co", "1a", 0, 0, 0], ["Te", "2d", "1/3", "2/3", 0.2382]], "relaxed_in": "r²SCAN+rVV10", "starting_structure": "a calculated one from the Materials Project"}, "values": {"lines_allowed_by_symmetry": 2, "strongest_line_cm-1": null, "strongest_line_percent_of_area": null, "strongest_line_efficiency_1e-9_per_cm_per_sr": null, "total_efficiency_1e-9_per_cm_per_sr": null, "lines": [{"frequency_cm-1": 114, "symmetry": "Eg", "kinetic_energy_and_motion": "Te 100%"}, {"frequency_cm-1": 149, "symmetry": "A1g", "kinetic_energy_and_motion": "Te 100%"}], "optical_modes_by_where_symmetry_allows_them": {"Raman": "A1g + Eg", "infrared": "A2u + Eu"}}, "ground_state": {"method": "r²SCAN+rVV10", "program": "dft", "energy_above_hull_meV_per_atom": 21, "magnetic_order": "none"}, "notes_on_the_results": {"notes": ["In r²SCAN+rVV10 the crystal has no gap, so any laser would be in resonance.", "A separate calculation of its harmonic spectrum, by frozen waves, found no imaginary mode at its own wavevectors.", "The remaining notes are on the crystal's structure and ground state.", "The crystal lies 21 meV per atom above another structure of this formula, a measured one (COD 1011357) in space group Pnnm."]}, "run_times": {"this_property": ["r²SCAN+rVV10 finite-difference Γ-point phonons with their ground state (3 atoms, 3,600 k-points): 60 s on 16 vCPUs (AMD EPYC)."]}}